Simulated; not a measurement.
{"material": "amorphous SiO₂/largely crystalline HfO₂ with an oxide layer of 50% Ti and 50% U", "family": "dipole layers between amorphous silica and largely crystalline hafnia", "design": {"dopant": "U", "codopant": "Ti", "share": 50}, "added_cations_1e14_per_cm2": {"Ti": 3.63, "U": 3.63}, "method": "Learned potentials made this structure. NEP89 quenched the two films, and PET-MAD relaxed them, and then, with every mass set to 25 u, melted the middle of the stack at 5000 K, held it at 3200 K for 4.5 ps, cooled it to 1400 K in 9 ps and then to 100 K, and relaxed it. r²SCAN at 500 eV (PAW, Γ point, dipole correction) then relaxed it for up to 12 steps, towards 0.12 eV/Å. Atoms tagged 0 stayed where the potentials put them, and those tagged 2 moved as one body. The undoped stacks' and crystalline oxides' values were calculated beforehand in the DFT code, with the same PAW files. A threshold shift is the vacuum step of a blank, which is the same stack with a layer of HfO₂, less this stack's.", "check_against_measurements": "This method missed its check: for six elements, differences between mean shifts were 0.32 V off, where 0.25 was allowed and predicting no change gives 0.44. That supports a large change's direction, and not its size. The other quantities are unchecked. Measured with Ti alone, in other stacks: about +0.25 V for 1 nm of its oxide (Maeng et al., Applied Physics Letters 96, 082905, 2010). No measured shift was compared for U.", "limits": "There is no silicon channel, gate metal or fixed charge, and the layer was put at the interface by hand. The potentials have no explicit long-range electrostatics. PET-MAD's energies favour large dipoles more than r²SCAN's do, so it probably exaggerates differences between layers. The slab's free faces can set its gap. The melt's height is fixed by an assumed volume for each oxide, which the added thickness mostly repeats.", "note": "This is one small glass. Its step scatters from glass to glass by 0.6 to 1.2 V, depending on the layer, so only the mean of many is a prediction. A state's shares are as the DFT code divides it among the atoms, and another division would give other shares.", "zero_of_the_shifts": "The blank only adds HfO₂ to HfO₂, which should shift nothing, yet its vacuum step lies 0.26 ± 0.05 V from that of the stack with no layer, for an unknown cause. So the zero of these shifts is unsure by about that much, and those from the blank were mostly more negative than the measured ones. This layer's mean shift is negative from the blank and positive from the stack with no layer, so the calculation doesn't show which way it moves a threshold.", "threshold_shift_of_all_cells_V": {"mean": -0.193, "standard_error": 0.068, "cells": 116, "mean_from_the_stack_with_no_layer": 0.072}, "r2SCAN": {"vacuum_step_hafnia_less_silica_eV": -2.079, "slab_gap_eV": 1.729, "highest_filled_state_shares": {"O": 0.88, "Si": 0.0, "Hf": 0.03, "Ti": 0.01, "U": 0.07}, "lowest_empty_state_shares": {"O": 0.1, "Si": 0.0, "Hf": 0.0, "Ti": 0.0, "U": 0.89}, "threshold_shift_V": 0.727, "largest_force_left_eV_per_angstrom": 0.117, "dopants": {"Ti": {"effective_coordination_number": 4.08, "oxygen_bond_angstrom": 1.846, "share_of_its_oxygens_on_Si": 0.53, "share_of_its_oxygens_on_Hf": 0.33}, "U": {"effective_coordination_number": 3.96, "oxygen_bond_angstrom": 1.998, "share_of_its_oxygens_on_Si": 0.0, "share_of_its_oxygens_on_Hf": 0.62}}, "Si_O_Si_bridges": 43, "oxygens_on_one_Si": 10, "O_O_bonds": 0}, "structure_from_the_learned_potentials": {"cell_angstrom": [10.5, 10.5, 30.0], "elements": "O O O O Si O O Si O Si O Si O O O O O Si Si O O Si Si Si O Si O O O Si O O O Si Si O O O Si O Si O O Si O Si O O Si O O O O O Si O O O O O O Si O Si Si O O O Si O O Si O O Hf O O O O O Hf O Hf Hf O O O Hf Hf O Hf Hf O O Hf Hf O O O O O O O O O Hf O O Hf Hf O O O O O O O Hf O O O Hf Hf Hf O Hf Hf O O O Hf O O O Hf O O O Hf O Hf O Hf O O O Ti Ti U O O O O U O U O O O O O O O O O O U Ti O O O Ti", "tags": "1110101011001110101010100111111101010000011100000000000110011100111100011122121222121121222221111111221212212122121121211121112222122112211121221111111111111111111111111111", "positions_angstrom": [[2.631, 5.503, 11.911], [7.752, 8.289, 9.934], [9.61, 2.413, 12.262], [5.884, 2.443, 5.765], [0.596, 2.098, 11.741], [0.564, 1.267, 5.68], [8.852, 4.512, 14.451], [8.22, 1.629, 8.565], [8.986, 6.094, 9.566], [3.01, 5.996, 10.431], [4.979, 0.571, 7.531], [3.121, 4.092, 7.948], [6.626, 8.998, 12.276], [0.637, 9.181, 10.233], [0.807, 8.582, 12.937], [8.508, 2.124, 5.526], [9.143, 9.551, 11.826], [9.2, 8.319, 6.143], [1.647, 8.368, 9.272], [8.0, 7.351, 5.537], [5.509, 0.818, 10.152], [5.835, 0.018, 8.784], [7.956, 8.468, 11.542], [1.862, 1.843, 9.043], [3.276, 1.653, 5.897], [4.356, 8.027, 9.212], [8.327, 1.997, 10.093], [3.286, 4.794, 9.393], [0.007, 5.354, 11.641], [1.253, 4.925, 12.577], [8.126, 4.376, 11.252], [1.758, 6.85, 9.838], [7.012, 6.582, 7.814], [9.015, 5.708, 11.147], [3.934, 6.487, 6.435], [3.118, 9.039, 9.458], [9.583, 1.3, 7.762], [5.411, 6.386, 5.741], [4.66, 1.943, 6.715], [0.157, 7.94, 5.493], [6.974, 6.236, 6.212], [0.902, 0.554, 12.149], [3.057, 1.505, 10.122], [8.269, 2.792, 11.486], [1.915, 0.639, 7.951], [9.534, 1.0, 6.159], [1.792, 3.168, 8.08], [2.84, 7.321, 5.576], [8.152, 7.243, 8.774], [7.395, 0.229, 8.377], [2.162, 9.77, 5.69], [4.149, 7.168, 7.877], [7.429, 4.682, 5.894], [3.195, 5.057, 6.66], [1.643, 8.293, 6.073], [4.425, 2.37, 12.188], [4.344, 6.954, 10.435], [9.048, 9.944, 5.892], [7.467, 2.858, 7.807], [8.418, 6.958, 12.011], [7.051, 2.318, 12.398], [4.259, 1.108, 11.177], [4.41, 3.12, 7.804], [1.981, 0.748, 6.306], [5.329, 6.074, 13.985], [0.648, 2.122, 10.1], [5.618, 8.946, 8.952], [2.397, 7.783, 15.345], [7.337, 3.072, 6.199], [9.196, 7.953, 7.746], [1.437, 8.235, 7.67], [0.271, 9.592, 11.789], [4.118, 9.952, 15.186], [0.476, 8.56, 20.863], [2.176, 0.502, 24.079], [0.423, 6.901, 24.503], [3.951, 3.139, 20.845], [2.179, 9.749, 22.494], [4.141, 5.256, 14.708], [5.676, 9.756, 22.491], [9.175, 0.503, 24.077], [5.676, 7.229, 22.692], [9.488, 9.728, 20.384], [5.676, 0.506, 24.075], [5.614, 7.71, 19.357], [1.38, 4.12, 16.132], [5.676, 1.979, 22.685], [4.21, 1.645, 18.897], [7.427, 8.343, 22.975], [7.426, 4.461, 24.448], [5.675, 5.756, 24.08], [0.427, 3.089, 22.977], [3.927, 4.46, 24.451], [8.813, 2.636, 18.923], [0.257, 7.024, 18.603], [2.327, 4.373, 20.315], [9.342, 8.578, 18.772], [2.489, 3.073, 18.685], [1.804, 8.454, 18.504], [7.266, 4.322, 16.881], [0.426, 4.459, 24.448], [9.176, 7.224, 22.682], [0.475, 3.548, 20.792], [7.429, 6.903, 24.502], [7.5, 8.776, 20.712], [7.427, 3.093, 22.974], [2.176, 7.222, 22.689], [5.856, 0.128, 18.888], [3.925, 8.341, 22.979], [7.574, 7.367, 18.951], [7.426, 9.711, 24.45], [0.424, 9.708, 24.445], [7.098, 5.459, 19.467], [2.176, 1.972, 22.687], [4.105, 5.585, 20.134], [3.643, 8.458, 20.746], [3.924, 6.902, 24.507], [5.653, 4.325, 20.317], [9.177, 1.975, 22.687], [7.401, 3.347, 20.948], [7.422, 0.73, 16.701], [2.57, 5.767, 15.724], [3.925, 3.092, 22.976], [5.596, 9.975, 16.704], [8.687, 6.457, 17.313], [2.119, 9.927, 20.127], [2.175, 5.752, 24.08], [5.675, 4.507, 22.493], [3.925, 1.652, 24.503], [3.927, 9.71, 24.452], [5.454, 9.472, 20.386], [7.425, 1.653, 24.5], [9.173, 9.752, 22.492], [10.458, 4.59, 18.262], [3.603, 7.208, 18.915], [9.177, 4.501, 22.491], [0.426, 1.65, 24.506], [3.463, 5.972, 17.422], [2.522, 9.706, 16.509], [9.287, 7.423, 14.897], [9.176, 5.755, 24.074], [0.612, 6.566, 16.615], [0.427, 8.338, 22.974], [2.178, 4.501, 22.496], [1.617, 1.301, 16.291], [6.091, 2.733, 14.932], [7.566, 7.84, 15.579], [5.72, 3.174, 13.227], [7.047, 2.538, 16.841], [2.625, 0.358, 18.34], [7.006, 8.419, 17.256], [4.14, 8.808, 17.523], [0.378, 0.524, 19.962], [9.668, 5.265, 15.853], [4.203, 10.29, 12.182], [9.057, 4.246, 19.914], [4.727, 7.507, 13.445], [3.891, 0.443, 20.535], [5.673, 3.075, 18.768], [0.611, 9.463, 15.736], [6.54, 6.491, 15.03], [9.573, 2.823, 16.432], [9.393, 6.258, 20.018], [1.742, 6.171, 19.649], [5.883, 4.988, 12.925], [4.883, 1.381, 16.984], [0.792, 2.605, 17.413], [5.156, 9.252, 13.403], [1.443, 3.289, 12.483], [1.055, 5.628, 14.052], [6.574, 9.241, 14.905], [0.64, 8.072, 14.692]]}, "structure_after_r2SCAN": {"cell_angstrom": [10.5, 10.5, 30.0], "elements": "O O O O Si O O Si O Si O Si O O O O O Si Si O O Si Si Si O Si O O O Si O O O Si Si O O O Si O Si O O Si O Si O O Si O O O O O Si O O O O O O Si O Si Si O O O Si O O Si O O Hf O O O O O Hf O Hf Hf O O O Hf Hf O Hf Hf O O Hf Hf O O O O O O O O O Hf O O Hf Hf O O O O O O O Hf O O O Hf Hf Hf O Hf Hf O O O Hf O O O Hf O O O Hf O Hf O Hf O O O Ti Ti U O O O O U O U O O O O O O O O O O U Ti O O O Ti", "tags": "1110101011001110101010100111111101010000011100000000000110011100111100011122121222121121222221111111221212212122121121211121112222122112211121221111111111111111111111111111", "positions_angstrom": [[2.632, 5.433, 11.849], [7.804, 8.318, 9.902], [9.581, 2.271, 12.274], [5.884, 2.443, 5.765], [0.559, 1.983, 11.714], [0.564, 1.267, 5.68], [8.948, 4.21, 14.284], [8.22, 1.629, 8.565], [8.937, 6.054, 9.552], [3.021, 6.001, 10.394], [4.979, 0.571, 7.531], [3.121, 4.092, 7.948], [6.563, 8.933, 12.095], [0.59, 9.167, 10.183], [0.846, 8.393, 12.791], [8.508, 2.124, 5.526], [9.145, 9.468, 11.893], [9.2, 8.319, 6.143], [1.646, 8.371, 9.254], [8.0, 7.351, 5.537], [5.489, 0.79, 10.163], [5.835, 0.018, 8.784], [7.958, 8.426, 11.499], [1.862, 1.843, 9.043], [3.276, 1.653, 5.897], [4.355, 8.038, 9.198], [8.329, 1.962, 10.096], [3.301, 4.792, 9.382], [0.009, 5.319, 11.538], [1.245, 4.819, 12.427], [8.16, 4.299, 11.293], [1.763, 6.86, 9.839], [7.012, 6.582, 7.814], [8.99, 5.65, 11.114], [3.934, 6.487, 6.435], [3.112, 9.045, 9.45], [9.583, 1.3, 7.762], [5.411, 6.386, 5.741], [4.66, 1.943, 6.715], [0.157, 7.94, 5.493], [6.974, 6.236, 6.212], [0.902, 0.452, 12.148], [3.037, 1.49, 10.122], [8.252, 2.713, 11.5], [1.915, 0.639, 7.951], [9.534, 1.0, 6.159], [1.792, 3.168, 8.08], [2.84, 7.321, 5.576], [8.152, 7.243, 8.774], [7.395, 0.229, 8.377], [2.162, 9.77, 5.69], [4.149, 7.168, 7.877], [7.429, 4.682, 5.894], [3.195, 5.057, 6.66], [1.643, 8.293, 6.073], [4.333, 2.12, 12.277], [4.346, 6.96, 10.419], [9.048, 9.944, 5.892], [7.467, 2.858, 7.807], [8.377, 6.902, 11.986], [6.995, 2.215, 12.353], [4.196, 0.958, 11.141], [4.41, 3.12, 7.804], [1.981, 0.748, 6.306], [5.304, 5.787, 13.599], [0.618, 2.049, 10.084], [5.625, 8.945, 8.955], [2.461, 7.391, 15.127], [7.337, 3.072, 6.199], [9.196, 7.953, 7.746], [1.437, 8.235, 7.67], [0.268, 9.503, 11.751], [4.201, 9.526, 14.911], [0.441, 8.032, 20.397], [2.182, -0.05, 23.651], [0.43, 6.349, 24.076], [3.975, 2.614, 20.394], [2.186, 9.197, 22.067], [4.195, 4.836, 14.321], [5.683, 9.204, 22.064], [9.181, -0.049, 23.649], [5.683, 6.677, 22.264], [9.466, 9.328, 20.02], [5.682, -0.046, 23.648], [5.648, 7.191, 18.98], [1.484, 3.653, 15.72], [5.682, 1.427, 22.258], [4.219, 1.225, 18.517], [7.433, 7.791, 22.547], [7.433, 3.908, 24.021], [5.682, 5.203, 23.652], [0.434, 2.536, 22.549], [3.934, 3.908, 24.024], [8.779, 2.01, 18.568], [0.282, 6.714, 18.396], [2.333, 3.873, 19.886], [9.299, 8.192, 18.42], [2.614, 2.663, 18.2], [1.876, 8.054, 18.169], [7.719, 3.838, 16.75], [0.432, 3.906, 24.021], [9.183, 6.672, 22.255], [0.508, 2.986, 20.383], [7.436, 6.351, 24.074], [7.514, 8.234, 20.34], [7.433, 2.541, 22.547], [2.182, 6.669, 22.261], [6.046, -0.316, 18.551], [3.931, 7.789, 22.551], [7.601, 6.889, 18.612], [7.433, 9.159, 24.022], [0.431, 9.156, 24.018], [7.167, 4.988, 19.171], [2.182, 1.42, 22.26], [4.115, 5.094, 19.794], [3.667, 7.962, 20.364], [3.93, 6.349, 24.079], [5.682, 3.865, 19.93], [9.184, 1.422, 22.26], [7.417, 2.816, 20.519], [7.479, 0.255, 16.289], [2.674, 5.35, 15.456], [3.932, 2.54, 22.549], [5.703, 9.524, 16.419], [8.975, 5.945, 17.266], [2.133, 9.458, 19.771], [2.182, 5.2, 23.653], [5.682, 3.955, 22.066], [3.932, 1.1, 24.075], [3.934, 9.158, 24.024], [5.485, 8.979, 19.959], [7.431, 1.101, 24.073], [9.18, 9.2, 22.064], [10.572, 3.8, 17.878], [3.643, 6.729, 18.573], [9.183, 3.949, 22.063], [0.432, 1.098, 24.079], [3.718, 5.529, 17.049], [2.584, 9.296, 16.211], [9.376, 6.995, 14.783], [9.182, 5.202, 23.647], [0.814, 6.033, 16.507], [0.433, 7.786, 22.546], [2.185, 3.948, 22.068], [1.891, 0.854, 15.715], [6.164, 2.616, 14.884], [7.577, 7.443, 15.143], [5.625, 3.035, 13.147], [7.174, 2.08, 16.601], [2.496, 0.044, 17.974], [7.059, 7.823, 16.862], [4.197, 8.476, 17.32], [0.426, 0.055, 19.733], [9.833, 4.828, 15.699], [4.076, 10.067, 12.021], [9.095, 3.68, 19.485], [4.684, 7.224, 13.182], [3.934, -0.069, 20.074], [5.722, 2.647, 18.348], [0.638, 9.027, 15.594], [6.55, 6.077, 14.64], [9.765, 2.142, 16.013], [9.557, 5.61, 19.737], [1.802, 5.674, 19.212], [5.826, 4.75, 12.482], [4.937, 0.895, 16.658], [0.972, 2.011, 16.93], [5.066, 9.0, 13.177], [1.419, 3.197, 12.401], [1.035, 5.475, 13.925], [6.613, 8.86, 14.592], [0.69, 7.681, 14.465]]}, "run_times": ["melt and quench of 2 cells with the learned potential PET-MAD, 64 runs (172 atoms): 2,239 to 7,518 s each on 4 vCPUs (AMD EPYC, Intel Xeon).", "r²SCAN relaxation, 127 runs (172 atoms): 419 to 7,161 s each on 16 vCPUs (AMD EPYC, Intel Xeon).", "HSE06 single point, 3 runs (172 atoms): 728 to 854 s each on 16 vCPUs (AMD EPYC)."]}